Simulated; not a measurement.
{"formula": "Ti3Pt2Zn", "space_group": "Pmma", "property": "Bader charges", "method": {"name": "r²SCAN, with Bader's analysis of the density", "program": "our DFT code", "known_error": "In our tests on over 100 crystals, our DFT code's and VASP's mean charges of an element differed by 0.01 e in the median, and by about 0.3 e at most, in perchlorates, where our DFT code's match a calculation with all the electrons."}, "notes": ["A Bader charge is not an oxidation state: in a salt it's usually smaller, and in an alloy it also counts how the atoms share the space.", "Our own script averages the atoms' charges, and gives any maximum of the density on a bond between two like atoms of a non-metal or metalloid to those atoms.", "Electrons between the atoms, as in an electride, count as an atom's unless the density has a maximum there.", "The values leave out spin–orbit coupling.", "The remaining notes are on the crystal's structure and ground state.", "r²SCAN can give a metal moments that are too large, or that the real one lacks, and can choose the wrong order."], "values": {"mean_charges_e": {"Ti": 1.31, "Pt": -1.66, "Zn": -0.59}, "mean_basin_volumes_Å3": {"Ti": 10.4, "Pt": 22.2, "Zn": 16.4}}, "structure": {"cell": {"a": 13.623, "b": 2.83, "c": 4.783}, "sites": [["Ti", "2e", 0.25, 0, 0.0246], ["Ti", "4i", 0.08, 0, 0.6688], ["Pt", "4j", 0.0882, 0.5, 0.167], ["Zn", "2f", 0.25, 0.5, 0.5196]], "relaxed_in": "r²SCAN", "starting_structure": "a calculated one, made by putting other elements into a structure from the Materials Project or the Crystallography Open Database and relaxing it with the learned potential PET-OMat"}, "ground_state": {"method": "r²SCAN", "program": "our DFT code", "energy_above_hull_meV_per_atom": 42, "magnetic_order": "antiferromagnetic"}, "run_times": {"this_property": ["Our DFT code, r²SCAN single point with Bader charges (24 atoms, 252 k-points, spin-polarised): 84 s on 16 vCPUs (AMD EPYC)."]}}